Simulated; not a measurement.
{"formula": "FePO4", "space_group": "Cmcm", "property": "magnetic ground state among collinear orders", "method": {"name": "r²SCAN+U (U = 2.5 eV on Fe)", "program": "dft", "known_error": "On oxides and halides with a U in our tests, it told rightly whether a magnet has a net moment or is an antiferromagnet in 158 of 184, missed measured ordered moments by 0.3 μB on average, and gave an order to 10 of 11 that really have none."}, "notes": ["The moments are spins alone, and a site's is that within a sphere whose radius is about 0.4 of its atom's shortest bond.", "A label such as O1 counts that element's sites, in the structure's order.", "In our tests on oxides, the gap in r²SCAN with a U missed measured ones by 0.5 eV on average, and was about as often too wide as too narrow."], "caution": "Some of these results are doubtful; see the notes after them.", "values": {"magnetic_order": "antiferromagnetic", "kind_of_order_is_decided_in_this_method": true, "net_moment_μB_per_formula_unit": 0.0, "site_moments_μB": {"Fe": [3.98, -3.98], "O1": [0.08, -0.08]}, "list_of_orders": [{"order": "the ground state's order (spins opposed in all of the Fe–Fe pairs at 3.17 Å and none at 4.70 Å)", "energy_meV_per_magnetic_atom": -22}, {"order": "spins opposed in none of the Fe–Fe pairs at 3.17 Å and all at 4.70 Å", "energy_meV_per_magnetic_atom": -19.4}, {"order": "spins opposed in all of the Fe–Fe pairs at 3.17 Å and half at 4.70 Å", "energy_meV_per_magnetic_atom": -15.6}, {"order": "spins opposed in half of the Fe–Fe pairs at 3.17 Å and half at 4.70 Å", "energy_meV_per_magnetic_atom": -15.5}, {"order": "parallel spins", "energy_meV_per_magnetic_atom": 0}]}, "structure": {"cell": {"a": 5.233, "b": 7.805, "c": 6.363}, "sites": [["Fe", "4a", 0, 0, 0], ["P", "4c", 0, 0.3491, 0.25], ["O", "8f", 0, 0.2423, 0.0511], ["O", "8g", 0.2432, 0.4659, 0.25]], "relaxed_in": "r²SCAN+U (U = 2.5 eV on Fe)", "starting_structure": "a calculated one from the Materials Project"}, "ground_state": {"method": "r²SCAN+U", "program": "dft", "energy_above_hull_meV_per_atom": 0}, "notes_on_the_results": {"notes": ["By their coarse meshes of k-points, the list's energies can be several meV off.", "Spins are opposed in all of the Fe–Fe pairs at 3.18 Å. The spins form alternating (001) layers, 3.2 Å apart.", "This is the lowest state found from ten collinear starts. The list's distances and energies, per Fe, are from rougher runs with fewer k-points, on the structure relaxed from parallel spins. With the two compared states relaxed and with the full k-points, this state lies 23 meV per Fe below parallel spins. In rougher runs, whose k-points may differ, another magnetic order has nearly the lowest one's energy, and a gap in r²SCAN+U that is about 0.3 eV narrower. The list leaves out further states, from −14.5 up."]}}